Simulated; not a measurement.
{"material": "amorphous SiO₂/largely crystalline HfO₂ with an oxide layer of 50% Ag and 50% V", "family": "dipole layers between amorphous silica and largely crystalline hafnia", "design": {"dopant": "Ag", "codopant": "V", "share": 50}, "added_cations_1e14_per_cm2": {"Ag": 3.63, "V": 3.63}, "method": "Learned potentials made this structure. NEP89 quenched the two films, and PET-MAD relaxed them, and then, with every mass set to 25 u, melted the middle of the stack at 5000 K, held it at 3200 K for 4.5 ps, cooled it to 1400 K in 9 ps and then to 100 K, and relaxed it. r²SCAN at 500 eV (PAW, Γ point, dipole correction) then relaxed it for up to 12 steps, towards 0.12 eV/Å. Atoms tagged 0 stayed where the potentials put them, and those tagged 2 moved as one body. The undoped stacks' and crystalline oxides' values were calculated beforehand in the DFT code, with the same PAW files. A threshold shift is the vacuum step of a blank, which is the same stack with a layer of HfO₂, less this stack's.", "check_against_measurements": "This method missed its check: for six elements, differences between mean shifts were 0.32 V off, where 0.25 was allowed and predicting no change gives 0.44. That supports a large change's direction, and not its size. The other quantities are unchecked. No measured shift was compared for Ag. No measured shift was compared for V.", "limits": "There is no silicon channel, gate metal or fixed charge, and the layer was put at the interface by hand. The potentials have no explicit long-range electrostatics. PET-MAD's energies favour large dipoles more than r²SCAN's do, so it probably exaggerates differences between layers. The slab's free faces can set its gap. The melt's height is fixed by an assumed volume for each oxide, which the added thickness mostly repeats.", "note": "This is one small glass. Its step scatters from glass to glass by 0.6 to 1.2 V, depending on the layer, so only the mean of many is a prediction. A state's shares are as the DFT code divides it among the atoms, and another division would give other shares.", "zero_of_the_shifts": "The blank only adds HfO₂ to HfO₂, which should shift nothing, yet its vacuum step lies 0.26 ± 0.05 V from that of the stack with no layer, for an unknown cause. So the zero of these shifts is unsure by about that much, and those from the blank were mostly more negative than the measured ones.", "threshold_shift_of_all_cells_V": {"mean": -0.588, "standard_error": 0.077, "cells": 123, "mean_from_the_stack_with_no_layer": -0.32}, "r2SCAN": {"vacuum_step_hafnia_less_silica_eV": -0.83, "slab_gap_eV": 2.228, "highest_filled_state_shares": {"Si": 0.0, "O": 0.39, "Hf": 0.02, "Ag": 0.56, "V": 0.04}, "lowest_empty_state_shares": {"Si": 0.0, "O": 0.25, "Hf": 0.03, "Ag": 0.0, "V": 0.71}, "threshold_shift_V": -1.002, "largest_force_left_eV_per_angstrom": 0.158, "dopants": {"Ag": {"effective_coordination_number": 3.23, "oxygen_bond_angstrom": 2.316, "share_of_its_oxygens_on_Si": 0.29, "share_of_its_oxygens_on_Hf": 0.64}, "V": {"effective_coordination_number": 3.66, "oxygen_bond_angstrom": 1.723, "share_of_its_oxygens_on_Si": 0.0, "share_of_its_oxygens_on_Hf": 0.82}}, "Si_O_Si_bridges": 46, "oxygens_on_one_Si": 4, "O_O_bonds": 0}, "structure_from_the_learned_potentials": {"cell_angstrom": [10.5, 10.5, 29.0], "elements": "Si O O O O Si O Si O O O O O O O O Si O O O O Si Si O Si Si Si Si O O O O O O O O O Si O O O Si Si O O O Si O Si Si Si Si O O Si O O O O O O O Si Si O O Si Si O Si O O Hf O O O Hf O O Hf O Hf Hf Hf O O O Hf Hf Hf O O O O O O O O O O O Hf O Hf Hf O O O Hf Hf O Hf O Hf O O O O O Hf Hf O O O O O Hf O O O O Hf Hf O Hf O O O O O O O Hf Hf Ag V O O Ag V O Ag O O O Ag O O O V O O V O", "tags": "11111001100110100000000001110111011111111100100110011011011010110000000121211111112121121212121212212222112111111121222221222111221221112222122211111111111111111111", "positions_angstrom": [[1.538, 9.327, 11.183], [4.669, 1.564, 12.207], [8.406, 10.306, 12.672], [1.088, 6.34, 12.261], [3.966, 0.3, 10.084], [8.188, 0.898, 6.673], [1.486, 5.811, 5.024], [3.347, 0.904, 11.498], [3.473, 5.636, 11.415], [5.612, 6.841, 7.02], [10.018, 4.666, 8.283], [8.277, 3.55, 9.462], [7.484, 5.809, 13.995], [2.063, 1.444, 7.644], [8.702, 9.062, 10.249], [3.98, 1.221, 5.695], [5.26, 0.381, 6.266], [0.76, 6.857, 7.339], [5.217, 0.581, 7.866], [10.128, 4.132, 5.777], [8.543, 2.496, 7.0], [6.962, 6.324, 7.819], [1.515, 7.2, 5.933], [6.756, 0.891, 5.861], [4.861, 9.972, 8.975], [2.069, 6.386, 10.993], [9.521, 2.626, 9.975], [8.596, 1.406, 12.41], [9.312, 0.175, 5.699], [2.134, 2.022, 11.653], [7.748, 5.306, 11.366], [2.228, 7.974, 10.645], [3.102, 7.544, 6.147], [7.275, 8.996, 14.922], [5.161, 4.067, 13.006], [2.615, 10.09, 12.153], [6.235, 9.421, 9.629], [0.807, 2.812, 12.278], [1.285, 10.361, 9.935], [10.363, 1.803, 8.877], [6.468, 5.472, 9.114], [5.754, 2.764, 12.201], [1.259, 4.335, 5.737], [4.125, 8.691, 8.282], [1.545, 5.687, 9.629], [7.865, 5.227, 6.954], [2.407, 1.551, 6.014], [8.264, 7.7, 12.52], [7.26, 6.35, 12.489], [0.943, 5.465, 8.16], [9.067, 4.085, 7.032], [7.706, 9.169, 8.986], [7.219, 2.264, 12.856], [0.387, 9.993, 7.563], [9.0, 9.037, 11.828], [5.762, 0.989, 15.114], [1.448, 0.438, 5.318], [8.691, 1.501, 10.805], [6.026, 3.352, 10.709], [7.754, 7.709, 8.252], [0.044, 3.419, 10.951], [8.077, 10.421, 8.018], [7.113, 4.421, 10.152], [4.436, 5.553, 12.732], [0.643, 8.482, 5.38], [5.111, 9.277, 5.942], [0.287, 9.986, 5.94], [4.492, 8.036, 6.825], [2.027, 2.975, 5.28], [0.948, 0.635, 8.564], [1.867, 4.512, 7.24], [1.288, 3.896, 13.35], [8.613, 9.53, 22.438], [6.942, 4.261, 17.231], [4.732, 9.523, 23.924], [9.123, 2.567, 20.29], [0.054, 8.064, 19.905], [6.704, 10.182, 17.243], [8.139, 6.472, 16.775], [1.594, 3.721, 17.304], [9.248, 7.87, 18.48], [4.878, 7.603, 19.759], [0.778, 0.768, 23.535], [2.63, 9.414, 18.49], [7.498, 0.781, 22.154], [3.998, 8.03, 18.021], [1.828, 7.962, 14.698], [6.03, 0.776, 23.548], [10.376, 1.082, 16.472], [3.37, 6.014, 22.444], [8.932, 9.577, 20.353], [1.923, 9.516, 23.962], [5.477, 5.411, 19.084], [4.732, 6.017, 23.925], [1.286, 7.703, 18.228], [1.925, 6.013, 23.962], [10.03, 1.961, 12.961], [7.178, 6.029, 23.976], [1.928, 2.514, 23.961], [0.044, 6.132, 20.222], [4.782, 4.273, 21.96], [0.781, 7.766, 23.539], [4.779, 0.771, 21.963], [0.78, 4.266, 23.538], [1.431, 5.734, 14.12], [3.55, 5.88, 14.044], [4.736, 2.525, 23.917], [8.183, 5.16, 19.477], [10.103, 0.85, 19.758], [10.432, 6.565, 17.098], [9.109, 0.287, 18.106], [7.669, 9.22, 18.74], [3.529, 9.253, 20.315], [10.239, 4.29, 19.78], [10.025, 0.78, 21.951], [3.986, 0.525, 18.449], [10.03, 7.774, 21.955], [4.783, 7.765, 21.966], [9.983, 9.529, 23.909], [6.029, 4.276, 23.55], [8.616, 6.029, 22.443], [6.131, 1.715, 19.497], [7.501, 7.777, 22.158], [7.178, 2.527, 23.97], [7.175, 9.527, 23.967], [1.043, 9.901, 19.745], [3.789, 4.225, 19.619], [10.217, 4.675, 17.77], [2.252, 0.766, 22.147], [9.984, 6.024, 23.916], [1.732, 4.113, 19.38], [8.614, 2.53, 22.439], [3.368, 9.517, 22.445], [0.518, 1.994, 18.317], [8.362, 7.279, 15.041], [1.494, 10.157, 16.84], [10.027, 4.278, 21.954], [2.256, 7.764, 22.154], [7.5, 4.283, 22.159], [2.252, 4.265, 22.148], [3.741, 2.362, 20.373], [9.986, 2.526, 23.911], [6.031, 7.773, 23.552], [3.368, 2.517, 22.44], [7.731, 2.326, 18.004], [0.928, 9.168, 15.434], [8.486, 1.13, 15.62], [6.678, 7.458, 18.727], [3.765, 6.823, 16.204], [4.923, 0.734, 19.9], [0.119, 9.046, 11.947], [7.022, 3.681, 15.06], [5.662, 6.605, 12.38], [3.482, 6.136, 20.354], [0.863, 2.605, 15.847], [4.8, 2.296, 16.524], [5.997, 9.634, 19.905], [10.127, 6.223, 14.972], [1.679, 5.506, 16.302], [7.056, 0.078, 15.629], [9.934, 8.467, 15.993], [0.385, 10.48, 14.598], [7.082, 5.576, 18.297], [3.598, 3.668, 17.663]]}, "structure_after_r2SCAN": {"cell_angstrom": [10.5, 10.5, 29.0], "elements": "Si O O O O Si O Si O O O O O O O O Si O O O O Si Si O Si Si Si Si O O O O O O O O O Si O O O Si Si O O O Si O Si Si Si Si O O Si O O O O O O O Si Si O O Si Si O Si O O Hf O O O Hf O O Hf O Hf Hf Hf O O O Hf Hf Hf O O O O O O O O O O O Hf O Hf Hf O O O Hf Hf O Hf O Hf O O O O O Hf Hf O O O O O Hf O O O O Hf Hf O Hf O O O O O O O Hf Hf Ag V O O Ag V O Ag O O O Ag O O O V O O V O", "tags": "11111001100110100000000001110111011111111100100110011011011010110000000121211111112121121212121212212222112111111121222221222111221221112222122211111111111111111111", "positions_angstrom": [[1.555, 9.257, 11.152], [4.664, 1.484, 12.195], [8.4, 10.174, 12.626], [1.244, 6.152, 12.327], [3.954, 0.273, 10.066], [8.188, 0.898, 6.673], [1.486, 5.811, 5.024], [3.342, 0.827, 11.486], [3.594, 5.594, 11.37], [5.612, 6.841, 7.02], [10.018, 4.666, 8.283], [8.299, 3.494, 9.426], [7.692, 5.657, 13.944], [2.063, 1.444, 7.644], [8.759, 9.068, 10.195], [3.98, 1.221, 5.695], [5.26, 0.381, 6.266], [0.76, 6.857, 7.339], [5.217, 0.581, 7.866], [10.128, 4.132, 5.777], [8.543, 2.496, 7.0], [6.962, 6.324, 7.819], [1.515, 7.2, 5.933], [6.756, 0.891, 5.861], [4.861, 9.972, 8.975], [2.141, 6.298, 11.003], [9.514, 2.573, 9.99], [8.599, 1.261, 12.371], [9.312, 0.175, 5.699], [2.115, 1.917, 11.599], [7.738, 5.141, 11.362], [2.245, 7.89, 10.654], [3.102, 7.544, 6.147], [7.698, 8.668, 14.888], [5.278, 3.962, 12.906], [2.639, 10.002, 12.133], [6.243, 9.426, 9.626], [0.796, 2.647, 12.29], [1.296, 10.308, 9.914], [10.379, 1.8, 8.88], [6.485, 5.438, 9.105], [5.793, 2.635, 12.103], [1.259, 4.335, 5.737], [4.125, 8.691, 8.282], [1.57, 5.634, 9.634], [7.865, 5.227, 6.954], [2.407, 1.551, 6.014], [8.345, 7.559, 12.336], [7.367, 6.248, 12.473], [0.943, 5.465, 8.16], [9.067, 4.085, 7.032], [7.714, 9.17, 8.98], [7.22, 2.116, 12.808], [0.387, 9.993, 7.563], [9.033, 8.934, 11.77], [6.076, 0.502, 15.367], [1.448, 0.438, 5.318], [8.686, 1.42, 10.774], [6.041, 3.209, 10.604], [7.754, 7.709, 8.252], [0.012, 3.336, 11.016], [8.077, 10.421, 8.018], [7.11, 4.336, 10.105], [4.551, 5.452, 12.688], [0.643, 8.482, 5.38], [5.111, 9.277, 5.942], [0.287, 9.986, 5.94], [4.492, 8.036, 6.825], [2.027, 2.975, 5.28], [0.948, 0.635, 8.564], [1.867, 4.512, 7.24], [1.338, 3.644, 13.41], [9.265, 9.026, 22.654], [7.006, 3.874, 16.989], [5.384, 9.019, 24.14], [9.617, 2.04, 20.527], [0.405, 7.483, 20.084], [7.139, 9.469, 17.35], [8.345, 6.066, 16.877], [1.847, 3.325, 17.468], [9.67, 7.391, 18.567], [5.317, 7.108, 19.969], [1.43, 0.265, 23.751], [3.074, 8.923, 18.713], [8.15, 0.277, 22.371], [4.401, 7.527, 18.216], [2.088, 7.596, 14.792], [6.682, 0.272, 23.765], [10.704, 0.633, 16.712], [4.022, 5.51, 22.66], [9.428, 9.018, 20.54], [2.575, 9.012, 24.179], [5.713, 4.836, 19.046], [5.384, 5.514, 24.142], [1.667, 7.043, 18.51], [2.577, 5.51, 24.179], [10.041, 1.76, 12.955], [7.83, 5.526, 24.193], [2.58, 2.011, 24.178], [-0.459, 5.639, 20.558], [5.434, 3.77, 22.177], [1.432, 7.263, 23.756], [5.43, 0.267, 22.179], [1.432, 3.763, 23.755], [1.632, 5.452, 14.157], [3.701, 5.629, 14.042], [5.387, 2.022, 24.134], [8.34, 4.183, 19.239], [10.572, 0.328, 19.956], [10.779, 6.159, 17.201], [9.481, -0.174, 18.348], [8.093, 8.683, 18.936], [4.011, 8.741, 20.508], [10.442, 3.823, 19.985], [10.677, 0.277, 22.167], [4.411, 0.012, 18.648], [10.682, 7.271, 22.172], [5.435, 7.262, 22.182], [10.635, 9.026, 24.125], [6.681, 3.772, 23.767], [9.268, 5.526, 22.66], [6.624, 1.201, 19.579], [8.152, 7.274, 22.374], [7.83, 2.023, 24.187], [7.827, 9.024, 24.184], [1.454, 9.315, 19.916], [4.048, 3.735, 19.788], [10.576, 4.342, 17.982], [2.904, 0.262, 22.363], [10.636, 5.52, 24.133], [1.982, 3.778, 19.606], [9.266, 2.027, 22.656], [4.02, 9.013, 22.662], [0.941, 1.511, 18.515], [8.633, 6.891, 15.187], [1.857, 9.641, 17.038], [10.679, 3.774, 22.171], [2.908, 7.261, 22.37], [8.152, 3.779, 22.376], [2.904, 3.762, 22.365], [4.26, 1.887, 20.548], [10.638, 2.022, 24.127], [6.683, 7.27, 23.769], [4.02, 2.014, 22.657], [7.889, 1.878, 17.873], [1.24, 8.802, 15.577], [8.791, 0.72, 15.92], [7.136, 6.873, 19.063], [4.004, 6.336, 16.386], [5.416, 0.261, 20.069], [0.149, 8.954, 11.92], [6.818, 3.548, 14.88], [5.767, 6.526, 12.442], [3.99, 5.642, 20.583], [1.098, 2.195, 16.042], [5.053, 1.795, 16.722], [6.446, 9.162, 20.069], [10.366, 5.868, 15.083], [1.961, 5.07, 16.349], [7.413, -0.386, 15.797], [10.261, 8.089, 16.145], [0.689, 10.15, 14.791], [7.281, 4.988, 18.254], [3.819, 3.149, 17.849]]}, "run_times": ["melt and quench of 2 cells with the learned potential PET-MAD, 64 runs (164 atoms): 2,254 to 5,257 s each on 4 vCPUs (AMD EPYC, Intel Xeon).", "r²SCAN relaxation, 126 runs (164 atoms): 85 to 1,202 s each on 16 vCPUs (AMD EPYC, Intel Xeon).", "HSE06 single point, 4 runs (164 atoms): 884 to 1,703 s each on 16 vCPUs (Intel Xeon)."]}